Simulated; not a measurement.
{"formula": "TlCrMo2O8", "space_group": "Pnma", "property": "electronic permittivity and Born charges", "method": {"name": "HSE06 perturbation theory, with the ions held, on the structure from r²SCAN+U (U = 1 eV on Cr and 2.7 eV on Mo), in its magnetic order and averaged over that order's domains", "program": "dft", "known_error": "In our tests of HSE06 on 15 magnetic insulators, beside four in which it gave no value or didn't finish, the electronic permittivity was typically 6% from the measured one, and no crystal's mean error was much over 10%, except in two compounds of Eu, whose values were 20 and 51% too high."}, "notes": ["The indices and the reflectance, at normal incidence, hold well below the gap and above the vibrations, and the polarisability is by Clausius and Mossotti's relation. A single permittivity is a mean over directions, and the single index and the reflectance follow from the mean electronic permittivity. The principal indices are listed lowest first, and the birefringence is their spread.", "Tensors have x along a and y in the plane of a and b, and a Born tensor is that of the atom at its site's listed position, with a row for each direction of the field. An element's sites are numbered in the structure's order.", "The structure's stability wasn't tested in HSE06.", "The values leave out spin–orbit coupling.", "The remaining notes are on the crystal's structure and ground state.", "In our tests on oxides, the gap in r²SCAN with a U missed measured ones by 0.5 eV on average, and was about as often too wide as too narrow.", "r²SCAN+U can choose the wrong magnetic order, or give one to a crystal that really has none."], "structure": {"cell": {"a": 14.824, "b": 5.65, "c": 8.895}, "sites": [["Tl", "4c", 0.1163, 0.25, 0.0686], ["Cr", "4c", 0.3757, 0.25, 0.1776], ["Mo", "4c", 0.2199, 0.25, 0.4909], ["Mo", "4c", 0.4738, 0.25, 0.7967], ["O", "4c", 0.1293, 0.25, 0.3702], ["O", "4c", 0.3184, 0.25, 0.3771], ["O", "4c", 0.3818, 0.25, 0.6763], ["O", "4c", 0.4378, 0.25, 0.9854], ["O", "8d", 0.0407, 0.5032, 0.7483], ["O", "8d", 0.2115, 0.5123, 0.6034]], "relaxed_in": "r²SCAN+U (U = 1 eV on Cr and 2.7 eV on Mo)", "starting_structure": "a calculated one from the Materials Project"}, "values": {"electronic_permittivity": 3.87, "refractive_index": 1.97, "principal_refractive_indices": [1.944, 1.952, 2.008], "birefringence": 0.064, "reflectance_below_the_gap": 0.106, "electronic_polarisability_Å3_per_formula_unit": 21.8, "electronic_permittivity_tensor": [[3.78, 0, 0], [0, 4.03, 0], [0, 0, 3.81]], "born_charges_e": [{"site": "Tl", "mean": 1.81, "tensor": [[1.59, 0, 0.15], [0, 1.89, 0], [-0.24, 0, 1.95]]}, {"site": "Cr", "mean": 4.5, "tensor": [[4.35, 0, -0.43], [0, 4.91, 0], [-0.13, 0, 4.25]]}, {"site": "Mo1", "mean": 4.68, "tensor": [[4.64, 0, -0.22], [0, 4.9, 0], [0.05, 0, 4.49]]}, {"site": "Mo2", "mean": 4.39, "tensor": [[4.35, 0, -0.63], [0, 4.66, 0], [0.18, 0, 4.16]]}, {"site": "O1", "mean": -1.44, "tensor": [[-1.77, 0, -1.21], [0, -0.68, 0], [-0.94, 0, -1.88]]}, {"site": "O2", "mean": -2.13, "tensor": [[-2.83, 0, 1.83], [0, -0.81, 0], [1.69, 0, -2.74]]}, {"site": "O3", "mean": -1.63, "tensor": [[-2.07, 0, -1.14], [0, -1.1, 0], [-1.5, 0, -1.72]]}, {"site": "O4", "mean": -1.78, "tensor": [[-1.24, 0, 1.27], [0, -0.78, 0], [1.07, 0, -3.32]]}, {"site": "O5", "mean": -2.07, "tensor": [[-2.05, -1.43, -0.14], [-1.69, -3.12, -0.15], [0, 0.05, -1.05]]}, {"site": "O6", "mean": -2.13, "tensor": [[-1.47, 0.61, 0.38], [0.55, -3.37, -1.6], [0.17, -1.37, -1.55]]}]}, "ground_state": {"method": "r²SCAN+U", "program": "dft", "energy_above_hull_meV_per_atom": 0, "magnetic_order": "antiferromagnetic"}, "run_times": {"this_property": ["HSE06 single point (96 atoms, 4 k-points, spin-polarised): 3.4 min on 16 vCPUs (AMD EPYC).", "HSE06 DFPT permittivity and Born charges with their ground state (96 atoms, 4 k-points, further k-points of its own for the field's response, spin-polarised): 87 min on 32 vCPUs (Intel Xeon).", "Together these used 47 vCPU-hours."]}}